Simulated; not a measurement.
{"formula": "ScHfNiCu", "space_group": "F-43m", "property": "optical response and colour of a metal", "method": {"name": "r²SCAN", "program": "dft", "known_error": "In our tests on 21 metals, its reflectance near 633 nm missed the measured one by 4 percentage points in the median, but by 19 to 28 in copper, TiN and AuAl₂, and in an earlier test by 38 in VN."}, "notes": ["The spectrum is that of independent particles, without local fields or spin–orbit coupling. The free electrons' damping isn't calculated, but taken as 0.1 eV. The transitions between bands are smeared by 0.1 eV, and their lifetimes, which would smooth peaks and dips, are left out.", "A reflectance is a flat surface's at normal incidence, and the colour is that of its mirror reflection in daylight. They and ε are means over polarisations. The film is free-standing and has that mean ε, and the sunlight is AM1.5G. The sphere is far smaller than the wavelength, and a value for a range is a mean over photon energy. The dip is the lowest clear local minimum from 390 to 750 nm, and its place is only rough.", "r²SCAN puts the filled d bands of Cu too high, so any transitions from them begin too low, in a true metal by some tenths of an eV.", "The lowest plasmon is taken as the first energy at which ε₁ rises through zero with an ε₂ under 2, or under 5 if that zero is sharp. The strongest peak of energy loss can lie far higher. Over 8 eV ε₁ often grazes zero, so the plasmon can be many eV wide, and another zero could have counted. Its energy hasn't been tested against measurement."], "values": {"unscreened_plasma_energy_of_free_electrons_eV": 4.23, "lowest_plasmon_eV": 14.29, "interband_onset_eV": null, "reflectance_percent": {"450 nm": 42, "550 nm": 36, "633 nm": 39, "650 nm": 40}, "permittivity_at_633_nm": {"ε1": 0.51, "ε2": 8.8}, "dip_in_reflectance": {"wavelength_nm": 390, "reflectance_percent": 32}, "interband_ε2": {"0.5 eV": 104, "0.75 eV": 42, "1 eV": 20, "1.25 eV": 9.6, "1.5 eV": 7.5, "2 eV": 8.4, "3 eV": 8.3, "5 eV": 8.4}, "colour_CIELAB": {"L*": 68, "a*": -1, "b*": -6, "C*": 6}, "sunlight_absorbed_by_an_opaque_piece_percent": 42, "daylight_through_a_10_nm_film_percent": 41, "absorption_of_a_small_sphere_in_water_um2_per_um3": {"400 to 700 nm": 20, "700 to 1350 nm": 9.8}, "mean_interband_ε2_from_800_to_2500_nm": 30}, "structure": {"cell": {"a": 6.378}, "sites": [["Sc", "4a", 0, 0, 0], ["Hf", "4b", 0.5, 0.5, 0.5], ["Ni", "4c", 0.25, 0.25, 0.25], ["Cu", "4d", 0.75, 0.75, 0.75]], "relaxed_in": "r²SCAN", "starting_structure": "a calculated one from the Open Quantum Materials Database"}, "ground_state": {"method": "r²SCAN", "program": "dft", "energy_above_hull_meV_per_atom": 85, "magnetic_order": "none"}, "notes_on_the_results": {"notes": ["The mean ε₁ first rises through zero at 1.90 eV, but with an ε₂ of 8.8 that is too damped to count as a plasmon. The lowest zero that is sharp, or has little loss, is the plasmon at 14.29 eV.", "Up to 8 eV, the mean ε₂ of the transitions between bands has local peaks of 14 at 2.5 eV and 15 at 4.0 eV. It is already over 1 at 0.3 eV, the lowest energy that is looked at, so no onset is given. A clear window, in which it stays under 1 just above the plasmon, is looked for only where the plasmon lies under 5 eV.", "Between 0.5 and 5 eV, a small sphere of it in water absorbs with its most prominent peak at 3.00 eV, where its cross-section for each volume is 29 μm² per μm³ and ε is 1.3 + 8.3i. By 5 eV that cross-section has risen further, to 61. The sphere's plasmon needs ε₁ near −3.5 and a small ε₂."]}, "run_times": {"this_property": ["r²SCAN single point with independent-particle optics (4 atoms, 1,024 k-points, 74 bands, k·p interpolation between the k-points): 32 s on 4 vCPUs (AMD EPYC)."]}}